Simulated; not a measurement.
{"formula": "MoCr2Ir5", "space_group": "Fmm2", "property": "Mössbauer parameters", "of": {"nucleus": "193Ir"}, "method": {"name": "r²SCAN", "program": "dft", "known_error": "These runs use the DFT code's usual PAW data, as the ground state did."}, "notes": ["The hyperfine field rests on the calculated magnetic order, leaves out its orbital and dipolar parts, which can be as large, and isn't given as a value. It has hardly been tested at this nucleus, and may be several times off.", "Spin–orbit coupling is left out, which can move the gradients at and beside Ir. In our tests it moved some heavy elements' by next to nothing, and Bi's in Bi₂Se₃ by over half.", "The gradients are those of the magnetic state, whose order, uneven filling of the orbitals or slight distortion can give a site a gradient or an asymmetry that the structure's symmetry forbids.", "The remaining notes are on the crystal's structure and ground state.", "r²SCAN puts the magnetic metals Cr, Fe and Co too low in energy beside many of their compounds, so one that has been made can seem unstable, most of all where that element is among its competing phases.", "r²SCAN can give a metal moments that are too large, or that the real one lacks, and can choose the wrong order."], "values": {"sites": {"Ir1": {"isomer_shift_mm_per_s": 0.72, "quadrupole_splitting_mm_per_s": 0.35, "Vzz_1e21_V_per_m2": 2.2, "asymmetry": 0.41, "Vzz_axis": "along a (towards a neighbouring Mo)", "contact_hyperfine_field_T": null}, "Ir2": {"isomer_shift_mm_per_s": 0.77, "quadrupole_splitting_mm_per_s": -0.65, "Vzz_1e21_V_per_m2": -3.93, "asymmetry": 0.63, "Vzz_axis": "at 54° to its shortest bond (to Ir)", "contact_hyperfine_field_T": null}, "Ir3": {"isomer_shift_mm_per_s": 0.8, "quadrupole_splitting_mm_per_s": -0.56, "Vzz_1e21_V_per_m2": -3.65, "asymmetry": 0.03, "Vzz_axis": "at 68° to its shortest bond (to Cr)", "contact_hyperfine_field_T": null}}, "mean_isomer_shift_mm_per_s": 0.77}, "structure": {"cell": {"a": 5.458, "b": 8.704, "c": 9.434}, "sites": [["Mo", "4a", 0, 0, 0], ["Cr", "8c", 0, 0.244, 0.3317], ["Ir", "4a", 0, 0, 0.5026], ["Ir", "8b", 0.25, 0.25, 0.0815], ["Ir", "8d", 0.247, 0, 0.7581]], "relaxed_in": "r²SCAN", "starting_structure": "a calculated one from the Alexandria database"}, "ground_state": {"method": "r²SCAN", "program": "dft", "energy_above_hull_meV_per_atom": 36, "magnetic_order": "antiferromagnetic"}, "notes_on_the_results": {"notes": ["The parameters are for atoms at rest. Velocities are for the γ ray of 73 keV. The splitting has the sign of eQVzz, for the ground level's tabulated quadrupole moment Q of +751 mb (Stone, IAEA, INDC(NDS)-0833, 2021). A site's number counts its element's sites in the structure's order.", "At Ir1 the calculation gives a contact hyperfine field of zero.", "At Ir2 the calculation gives a contact hyperfine field of zero.", "At Ir3 the calculation gives a contact hyperfine field of zero.", "By Löwdin's projections in the DFT code, Ir1's d orbitals hold 7.83 electrons, and dxy + dx²−y² − (dxz + dyz)/2 − dz² is +0.05, with z along the axis of Vzz; Ir2's d orbitals hold 7.89 electrons, and dxy + dx²−y² − (dxz + dyz)/2 − dz² is +0.09, with z along the axis of Vzz; Ir3's d orbitals hold 7.90 electrons, and dxy + dx²−y² − (dxz + dyz)/2 − dz² is 0.00, with z along the axis of Vzz. These counts move charge from anions to cations, so they compare only between sites with like neighbours, and to about 0.03 electron. A positive imbalance makes Vzz more positive, but uneven p orbitals, which aren't counted, often outweigh it.", "The isomer shift is against Ir metal, from the density at the nucleus by a straight line that is fitted to the measured shifts of 7 sites. So few sites make the known error itself unsure, and five of them are complex ions, which we calculated in salts of our own choice."]}, "run_times": {"this_property": ["r²SCAN single point with electric field gradients (8 atoms, 16×16×16 k-mesh, spin-polarised): 7.2 min on 16 vCPUs (Intel Xeon).", "r²SCAN single point with electric field gradients on a coarser k-mesh as a check (8 atoms, 1,920 k-points, spin-polarised): 3.2 min on 16 vCPUs (Intel Xeon).", "r²SCAN single point (8 atoms, 864 k-points, spin-polarised): 90 s on 16 vCPUs (AMD EPYC).", "Together these used 3.2 vCPU-hours."]}}